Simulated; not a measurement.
{"material": "amorphous B₂O₃ on SiGe₃", "family": "amorphous insulators on silicon, germanium and other cubic channels", "design": {"channel": "SiGe3", "host": "B", "guest": null, "share": 0.3, "nitrogen": 0}, "what": "one periodic stack of amorphous B₂O₃ and SiGe₃(001), with two interfaces", "formula": "B62Ge64O109Si24", "method": "A stack is periodic, with two abrupt interfaces on SiGe₃(001), and has no native oxide, interlayer, hydrogen or fixed charge. The insulator has just enough extra anions to take the electrons of the faces' cut bonds. The channel is an unstrained, ordered cell of eight atoms, and not a random alloy. The insulator was melted and quenched between the faces by the learned potential PET-MAD, with every mass set to 25 u, under restraints that keep the channel whole, its back bonds free of anions, the anions apart and the film unpolarised. Then r²SCAN relaxed it for up to about eight steps at one k-point, with the channel's inner planes held, and lined up the two sides by the potentials at their atoms. The insulator's edges are medians over 6 cells of the glass alone, which PET-MAD quenched and r²SCAN relaxed. They are from PBE0 with 1/ε∞ of exact exchange, in one snapshot of PET-MAD's zero-point and 300 K vibrations. The channel's edges are HSE06's at r²SCAN's lattice, with the valence edge raised as spin–orbit coupling raises r²SCAN's. The code is our DFT code, but for the channel's lattice and spin–orbit shift and the glass's ε∞, which are VASP's.", "check_against_measurements": {"summary": "This method failed its check, against internal photoemission from one group on 12 channels and photoemission from seven groups on silicon. Between channels, a change in the insulator's conduction edge over the channel's valence edge was 0.68 eV off (root mean square), where 0.5 was allowed and predicting no change gives 0.70. A change of insulator was 0.69 eV off for electrons, against 0.64, and 0.87 for holes, against 0.92. Without silica, both were about twice as far off as predicting no change. Against internal photoemission, the conduction edges of insulators other than silica lay 0.5 eV too low on silicon, on average, and 0.5 eV too high on germanium. Barriers for holes were 0.7 eV too high on average, and Al₂O₃'s and HfO₂'s on silicon 0.9 to 2.3 eV too high. Nine of the alloy channels weren't compared, SiGe among them. The channel's gap, which the barrier for electrons subtracts, is unchecked, as are the density, the permittivity and the bonds.", "properties": {}}, "caveats": ["The potential feels no long-range field, and it sets where the ions near the interface end up, and so the interface's dipole. Melting eight pairs again in r²SCAN moved their mean barriers by up to 0.7 eV, and the standard errors leave that out.", "A stack has a gap if r²SCAN gives it over 0.3 eV at its one k-point. The others are averaged in, and the mean is unsound if they are the majority.", "By our own rule, a cell is partly crystallised if its cations' strongest Bragg peak is over half a perfect crystal's. Glassy ones have 0.15 to 0.4 of it, and some lie between.", "The hybrid's gaps of these glasses can miss those of real films by about 2 eV either way. Silica's is 9.9 eV against a measured 8.9 (Afanas'ev and Stesmans, 2000)."], "this_stack": {"electron_barrier_ev": 5.346, "hole_barrier_ev": 4.22, "r2scan_gap_at_one_k_point_ev": 0.634}, "mean_of_all_stacks": {"electron_barrier_ev": 4.46, "hole_barrier_ev": 5.106, "percent_with_a_gap": 80.0}, "partly_crystallised": false, "strongest_bragg_peak_of_the_cations": 0.13, "mean_atom_of_the_channel_faces": {"bonds_to_insulator_anions": 1.938, "bonds_to_insulator_cations": 0.0, "bonds_along_the_face": 0.0, "share_with_under_four_bonds": 0.125}, "largest_force_left_ev_angstrom": 0.126, "quench_ps": 13.8, "structure_from_learned_potential": {"lattice_angstrom": [[11.229, 0.0, 0.0], [0.0, 11.229, 0.0], [0.0, 0.0, 35.064]], "sites_fractional": [["Ge", 0.9802, 0.9793, 0.3971], ["Ge", 0.2585, 0.287, 0.4024], ["Ge", 0.977, 0.4588, 0.3958], ["Ge", 0.2845, 0.7725, 0.4016], ["Ge", 0.5027, 0.9749, 0.4041], ["Ge", 0.7657, 0.2594, 0.3948], ["Ge", 0.4875, 0.4771, 0.394], ["Ge", 0.7701, 0.7631, 0.3992], ["Ge", 0.3724, 0.1211, 0.3679], ["Ge", 0.3744, 0.6241, 0.3589], ["Ge", 0.8738, 0.1177, 0.3563], ["Ge", 0.8738, 0.6157, 0.3606], ["Si", 0.1264, 0.373, 0.3553], ["Si", 0.1355, 0.8772, 0.3622], ["Si", 0.6293, 0.3723, 0.3563], ["Si", 0.6295, 0.8721, 0.3591], ["Si", 0.2517, 0.0024, 0.3228], ["Si", 0.2482, 0.5024, 0.3195], ["Si", 0.7458, 0.9966, 0.3193], ["Si", 0.7487, 0.4997, 0.3197], ["Ge", 0.0011, 0.2465, 0.3187], ["Ge", 0.0052, 0.7494, 0.3229], ["Ge", 0.4964, 0.2441, 0.3222], ["Ge", 0.5026, 0.7497, 0.3203], ["Ge", 0.1264, 0.1236, 0.2802], ["Ge", 0.3736, 0.3764, 0.2802], ["Ge", 0.1264, 0.6236, 0.2802], ["Ge", 0.3736, 0.8764, 0.2802], ["Ge", 0.6264, 0.1236, 0.2802], ["Ge", 0.8736, 0.3764, 0.2802], ["Ge", 0.6264, 0.6236, 0.2802], ["Ge", 0.8736, 0.8764, 0.2802], ["Ge", 0.0014, 0.9986, 0.2393], ["Ge", 0.2486, 0.2514, 0.2393], ["Ge", 0.0014, 0.4986, 0.2393], ["Ge", 0.2486, 0.7514, 0.2393], ["Ge", 0.5014, 0.9986, 0.2393], ["Ge", 0.7486, 0.2514, 0.2393], ["Ge", 0.5014, 0.4986, 0.2393], ["Ge", 0.7486, 0.7514, 0.2393], ["Ge", 0.3736, 0.1236, 0.1993], ["Ge", 0.3736, 0.6236, 0.1993], ["Ge", 0.8736, 0.1236, 0.1993], ["Ge", 0.8736, 0.6236, 0.1993], ["Si", 0.1264, 0.3764, 0.1993], ["Si", 0.1264, 0.8764, 0.1993], ["Si", 0.6264, 0.3764, 0.1993], ["Si", 0.6264, 0.8764, 0.1993], ["Si", 0.2486, 0.9986, 0.1601], ["Si", 0.2486, 0.4986, 0.1601], ["Si", 0.7486, 0.9986, 0.1601], ["Si", 0.7486, 0.4986, 0.1601], ["Ge", 0.0014, 0.2514, 0.1601], ["Ge", 0.0014, 0.7514, 0.1601], ["Ge", 0.5014, 0.2514, 0.1601], ["Ge", 0.5014, 0.7514, 0.1601], ["Ge", 0.1264, 0.1236, 0.1201], ["Ge", 0.3736, 0.3764, 0.1201], ["Ge", 0.1264, 0.6236, 0.1201], ["Ge", 0.3736, 0.8764, 0.1201], ["Ge", 0.6264, 0.1236, 0.1201], ["Ge", 0.8736, 0.3764, 0.1201], ["Ge", 0.6264, 0.6236, 0.1201], ["Ge", 0.8736, 0.8764, 0.1201], ["Ge", 0.0011, 0.9965, 0.0795], ["Ge", 0.2487, 0.2519, 0.0782], ["Ge", 0.0044, 0.496, 0.0774], ["Ge", 0.2417, 0.7577, 0.0829], ["Ge", 0.5046, 0.9943, 0.0795], ["Ge", 0.7465, 0.2526, 0.0794], ["Ge", 0.5048, 0.4946, 0.0803], ["Ge", 0.7509, 0.7439, 0.075], ["Ge", 0.3738, 0.1197, 0.0401], ["Ge", 0.3661, 0.6265, 0.0492], ["Ge", 0.8658, 0.1126, 0.0422], ["Ge", 0.8757, 0.6069, 0.0321], ["Si", 0.1312, 0.3755, 0.0364], ["Si", 0.1295, 0.8777, 0.0403], ["Si", 0.6496, 0.4016, 0.0392], ["Si", 0.6226, 0.8717, 0.0369], ["Si", 0.2698, 0.9756, 0.0015], ["Si", 0.2449, 0.5292, 0.0052], ["Si", 0.7214, 0.0196, 0.0009], ["Si", 0.8506, 0.4702, 0.9774], ["Ge", 0.9855, 0.2445, 0.0041], ["Ge", 0.0294, 0.7341, 0.9987], ["Ge", 0.5377, 0.2385, 0.0156], ["Ge", 0.4622, 0.7612, 0.0052], ["O", 0.305, 0.288, 0.9048], ["B", 0.7395, 0.1779, 0.8864], ["B", 0.8652, 0.8667, 0.7135], ["O", 0.2036, 0.8763, 0.7163], ["O", 0.2039, 0.4949, 0.563], ["B", 0.4532, 0.547, 0.9607], ["B", 0.6302, 0.9873, 0.5686], ["B", 0.5751, 0.5136, 0.47], ["B", 0.4257, 0.7716, 0.6613], ["B", 0.1338, 0.1807, 0.584], ["B", 0.7517, 0.5184, 0.8171], ["B", 0.4083, 0.7089, 0.5399], ["O", 0.2875, 0.5614, 0.8325], ["B", 0.1751, 0.3309, 0.7687], ["B", 0.067, 0.4944, 0.9292], ["O", 0.7416, 0.6298, 0.832], ["O", 0.132, 0.8836, 0.5329], ["O", 0.2266, 0.7037, 0.4419], ["O", 0.587, 0.0796, 0.5481], ["B", 0.8384, 0.6394, 0.6347], ["O", 0.7351, 0.1065, 0.9181], ["B", 0.889, 0.1959, 0.6759], ["B", 0.0199, 0.7396, 0.7843], ["O", 0.9374, 0.7024, 0.6451], ["O", 0.2205, 0.5158, 0.4746], ["B", 0.4679, 0.9507, 0.6162], ["O", 0.9613, 0.8616, 0.6903], ["B", 0.4556, 0.3151, 0.8026], ["O", 0.3798, 0.1382, 0.5523], ["B", 0.9181, 0.0188, 0.4713], ["B", 0.9453, 0.0115, 0.7591], ["O", 0.2967, 0.0533, 0.739], ["O", 0.5614, 0.6642, 0.6018], ["O", 0.0189, 0.1394, 0.5842], ["O", 0.5728, 0.2719, 0.6671], ["O", 0.7305, 0.4948, 0.78], ["O", 0.327, 0.8006, 0.5359], ["B", 0.7064, 0.7452, 0.7406], ["O", 0.4112, 0.8669, 0.6373], ["O", 0.9658, 0.4913, 0.9514], ["O", 0.3324, 0.1049, 0.8735], ["O", 0.6552, 0.6362, 0.7349], ["O", 0.3779, 0.5928, 0.5422], ["O", 0.7998, 0.7929, 0.8718], ["O", 0.6623, 0.2405, 0.7266], ["O", 0.3196, 0.6979, 0.882], ["O", 0.1693, 0.694, 0.5062], ["B", 0.6297, 0.0593, 0.8353], ["B", 0.7427, 0.3952, 0.874], ["O", 0.3876, 0.3712, 0.4126], ["B", 0.2679, 0.9355, 0.7432], ["O", 0.7272, 0.6712, 0.6459], ["B", 0.3028, 0.7928, 0.8573], ["B", 0.9892, 0.6617, 0.8968], ["B", 0.495, 0.1573, 0.541], ["B", 0.422, 0.1402, 0.8493], ["O", 0.1471, 0.4026, 0.9308], ["O", 0.8706, 0.3584, 0.4154], ["O", 0.1775, 0.3263, 0.4448], ["O", 0.4888, 0.6626, 0.9663], ["B", 0.8466, 0.9542, 0.576], ["O", 0.308, 0.4935, 0.8963], ["B", 0.229, 0.1524, 0.737], ["O", 0.0284, 0.1725, 0.9614], ["B", 0.1512, 0.4446, 0.4522], ["O", 0.1315, 0.1635, 0.7136], ["O", 0.0672, 0.3284, 0.751], ["B", 0.9087, 0.8531, 0.8855], ["O", 0.9463, 0.7187, 0.7594], ["B", 0.7998, 0.0071, 0.9268], ["O", 0.932, 0.2406, 0.7093], ["O", 0.9172, 0.5879, 0.5505], ["B", 0.1274, 0.1199, 0.9468], ["O", 0.0845, 0.5891, 0.9066], ["B", 0.4628, 0.3576, 0.5143], ["O", 0.053, 0.5021, 0.4374], ["B", 0.9464, 0.1067, 0.6134], ["O", 0.3935, 0.8214, 0.8335], ["B", 0.2204, 0.7912, 0.6891], ["B", 0.1255, 0.4065, 0.5725], ["O", 0.526, 0.4716, 0.9414], ["O", 0.2003, 0.0481, 0.9691], ["O", 0.7967, 0.0303, 0.4668], ["O", 0.6005, 0.9979, 0.4438], ["O", 0.2209, 0.1043, 0.5952], ["O", 0.6937, 0.808, 0.7735], ["O", 0.7032, 0.143, 0.8513], ["B", 0.006, 0.7709, 0.6683], ["O", 0.2599, 0.2465, 0.7606], ["O", 0.4129, 0.249, 0.8324], ["O", 0.5181, 0.2495, 0.5166], ["O", 0.3314, 0.7415, 0.6837], ["O", 0.5104, 0.0608, 0.8432], ["B", 0.3393, 0.1023, 0.5868], ["O", 0.5573, 0.5458, 0.4326], ["O", 0.625, 0.126, 0.9932], ["O", 0.5889, 0.4365, 0.7357], ["B", 0.3981, 0.8679, 0.7974], ["O", 0.9637, 0.9838, 0.505], ["O", 0.8559, 0.0281, 0.6073], ["B", 0.8153, 0.6825, 0.8582], ["O", 0.8253, 0.6951, 0.5011], ["B", 0.2526, 0.3959, 0.9101], ["B", 0.044, 0.2425, 0.7242], ["B", 0.298, 0.4654, 0.8091], ["B", 0.5617, 0.2875, 0.6302], ["O", 0.7709, 0.7927, 0.7112], ["O", 0.5318, 0.7136, 0.6655], ["O", 0.574, 0.9283, 0.5981], ["B", 0.205, 0.6386, 0.474], ["O", 0.9466, 0.892, 0.5646], ["O", 0.9866, 0.8751, 0.8527], ["O", 0.1481, 0.6267, 0.9907], ["O", 0.529, 0.7351, 0.54], ["B", 0.0926, 0.8358, 0.8423], ["O", 0.3632, 0.8756, 0.9865], ["B", 0.6726, 0.2378, 0.6884], ["O", 0.857, 0.3335, 0.9916], ["B", 0.6992, 0.0712, 0.4476], ["B", 0.9313, 0.5222, 0.5834], ["O", 0.2969, 0.8791, 0.7764], ["O", 0.3494, 0.4952, 0.9747], ["B", 0.6232, 0.8903, 0.7899], ["O", 0.1953, 0.4189, 0.7947], ["B", 0.2086, 0.7933, 0.5251], ["O", 0.6765, 0.9742, 0.8126], ["B", 0.2642, 0.1762, 0.8958], ["O", 0.9991, 0.0451, 0.4424], ["O", 0.5044, 0.8929, 0.7811], ["O", 0.1983, 0.8547, 0.8603], ["O", 0.3652, 0.3846, 0.5359], ["O", 0.8813, 0.9628, 0.9038], ["O", 0.164, 0.2916, 0.5723], ["O", 0.5452, 0.3069, 0.5964], ["O", 0.7155, 0.7201, 0.4433], ["O", 0.5459, 0.2751, 0.7801], ["O", 0.7797, 0.9606, 0.9635], ["B", 0.7367, 0.6621, 0.4768], ["O", 0.7401, 0.9419, 0.5586], ["O", 0.8579, 0.5375, 0.6141], ["B", 0.304, 0.5837, 0.8703], ["O", 0.5038, 0.4356, 0.4875], ["O", 0.1265, 0.75, 0.668], ["O", 0.8901, 0.8578, 0.4112], ["O", 0.9761, 0.7705, 0.9121], ["O", 0.7268, 0.6744, 0.5613], ["O", 0.0132, 0.4328, 0.5848], ["O", 0.024, 0.057, 0.7785], ["O", 0.7791, 0.4185, 0.8384], ["O", 0.3945, 0.8703, 0.4212], ["O", 0.7735, 0.2932, 0.8931], ["O", 0.8605, 0.9651, 0.7386], ["O", 0.6671, 0.4731, 0.8923], ["O", 0.9643, 0.1561, 0.6486], ["B", 0.0142, 0.9167, 0.5331], ["B", 0.61, 0.6816, 0.6372], ["B", 0.6075, 0.6904, 0.5666], ["O", 0.1584, 0.1355, 0.9099], ["B", 0.8214, 0.6524, 0.538], ["B", 0.6415, 0.4829, 0.9298], ["O", 0.7285, 0.5032, 0.9565], ["O", 0.1012, 0.7599, 0.8097], ["O", 0.9136, 0.6153, 0.87], ["O", 0.7685, 0.1992, 0.6687], ["B", 0.3144, 0.49, 0.5462], ["O", 0.6928, 0.184, 0.4321], ["B", 0.5976, 0.3205, 0.7479], ["O", 0.4087, 0.4264, 0.7983], ["O", 0.6677, 0.5673, 0.4886], ["O", 0.4156, 0.0598, 0.614], ["B", 0.6573, 0.527, 0.7506]]}, "structure_after_r2scan": {"lattice_angstrom": [[11.229, 0.0, 0.0], [0.0, 11.229, 0.0], [0.0, 0.0, 35.064]], "sites_fractional": [["Ge", 0.9806, 0.9746, 0.3971], ["Ge", 0.2588, 0.2954, 0.4008], ["Ge", 0.972, 0.4617, 0.3958], ["Ge", 0.2789, 0.7796, 0.3991], ["Ge", 0.4984, 0.9774, 0.4012], ["Ge", 0.7605, 0.264, 0.394], ["Ge", 0.4921, 0.4763, 0.3932], ["Ge", 0.7622, 0.7687, 0.3981], ["Ge", 0.3683, 0.1241, 0.3677], ["Ge", 0.3718, 0.6234, 0.3606], ["Ge", 0.8717, 0.1172, 0.3584], ["Ge", 0.8666, 0.617, 0.3614], ["Si", 0.1227, 0.3775, 0.355], ["Si", 0.1341, 0.8806, 0.36], ["Si", 0.6293, 0.3745, 0.3543], ["Si", 0.6272, 0.8763, 0.3573], ["Si", 0.252, 0.0046, 0.3214], ["Si", 0.2483, 0.5029, 0.3192], ["Si", 0.7474, 0.9985, 0.3186], ["Si", 0.7492, 0.5004, 0.3183], ["Ge", 0.9996, 0.245, 0.3192], ["Ge", 0.0022, 0.7483, 0.3226], ["Ge", 0.4954, 0.2444, 0.3216], ["Ge", 0.5005, 0.7482, 0.3202], ["Ge", 0.1264, 0.1236, 0.2802], ["Ge", 0.3736, 0.3764, 0.2802], ["Ge", 0.1264, 0.6236, 0.2802], ["Ge", 0.3736, 0.8764, 0.2802], ["Ge", 0.6264, 0.1236, 0.2802], ["Ge", 0.8736, 0.3764, 0.2802], ["Ge", 0.6264, 0.6236, 0.2802], ["Ge", 0.8736, 0.8764, 0.2802], ["Ge", 0.0014, 0.9986, 0.2393], ["Ge", 0.2486, 0.2514, 0.2393], ["Ge", 0.0014, 0.4986, 0.2393], ["Ge", 0.2486, 0.7514, 0.2393], ["Ge", 0.5014, 0.9986, 0.2393], ["Ge", 0.7486, 0.2514, 0.2393], ["Ge", 0.5014, 0.4986, 0.2393], ["Ge", 0.7486, 0.7514, 0.2393], ["Ge", 0.3736, 0.1236, 0.1993], ["Ge", 0.3736, 0.6236, 0.1993], ["Ge", 0.8736, 0.1236, 0.1993], ["Ge", 0.8736, 0.6236, 0.1993], ["Si", 0.1264, 0.3764, 0.1993], ["Si", 0.1264, 0.8764, 0.1993], ["Si", 0.6264, 0.3764, 0.1993], ["Si", 0.6264, 0.8764, 0.1993], ["Si", 0.2486, 0.9986, 0.1601], ["Si", 0.2486, 0.4986, 0.1601], ["Si", 0.7486, 0.9986, 0.1601], ["Si", 0.7486, 0.4986, 0.1601], ["Ge", 0.0014, 0.2514, 0.1601], ["Ge", 0.0014, 0.7514, 0.1601], ["Ge", 0.5014, 0.2514, 0.1601], ["Ge", 0.5014, 0.7514, 0.1601], ["Ge", 0.1264, 0.1236, 0.1201], ["Ge", 0.3736, 0.3764, 0.1201], ["Ge", 0.1264, 0.6236, 0.1201], ["Ge", 0.3736, 0.8764, 0.1201], ["Ge", 0.6264, 0.1236, 0.1201], ["Ge", 0.8736, 0.3764, 0.1201], ["Ge", 0.6264, 0.6236, 0.1201], ["Ge", 0.8736, 0.8764, 0.1201], ["Ge", 0.9997, 0.9998, 0.0791], ["Ge", 0.2495, 0.2505, 0.0786], ["Ge", 0.0058, 0.4954, 0.0771], ["Ge", 0.2426, 0.7582, 0.0821], ["Ge", 0.506, 0.9943, 0.0788], ["Ge", 0.7464, 0.2521, 0.0798], ["Ge", 0.506, 0.4941, 0.0811], ["Ge", 0.7505, 0.745, 0.0754], ["Ge", 0.3739, 0.121, 0.0391], ["Ge", 0.3735, 0.6291, 0.0488], ["Ge", 0.8679, 0.1207, 0.0407], ["Ge", 0.8634, 0.5977, 0.0327], ["Si", 0.1378, 0.3786, 0.0361], ["Si", 0.1353, 0.8899, 0.0389], ["Si", 0.6531, 0.4061, 0.0394], ["Si", 0.6301, 0.8758, 0.0352], ["Si", 0.28, 0.977, 0.9976], ["Si", 0.2535, 0.5314, 0.0047], ["Si", 0.7261, 0.0286, 0.9984], ["Si", 0.8532, 0.478, 0.9736], ["Ge", 0.9924, 0.2518, 0.0043], ["Ge", 0.038, 0.721, 0.0107], ["Ge", 0.5421, 0.2413, 0.018], ["Ge", 0.4714, 0.7621, 0.005], ["O", 0.3004, 0.3553, 0.8955], ["B", 0.7466, 0.2285, 0.8884], ["B", 0.861, 0.8725, 0.715], ["O", 0.185, 0.9258, 0.7015], ["O", 0.1707, 0.5285, 0.5621], ["B", 0.4563, 0.554, 0.9577], ["B", 0.6048, 0.0274, 0.5708], ["B", 0.5588, 0.5311, 0.4709], ["B", 0.4165, 0.8198, 0.6661], ["B", 0.1198, 0.2182, 0.5915], ["B", 0.7683, 0.5538, 0.814], ["B", 0.3784, 0.7341, 0.5439], ["O", 0.2512, 0.585, 0.8321], ["B", 0.1423, 0.3813, 0.7607], ["B", 0.065, 0.5476, 0.9295], ["O", 0.7846, 0.6717, 0.8207], ["O", 0.0934, 0.889, 0.5312], ["O", 0.2024, 0.7423, 0.4409], ["O", 0.5605, 0.117, 0.5493], ["B", 0.8118, 0.6543, 0.6347], ["O", 0.7412, 0.1577, 0.9204], ["B", 0.8521, 0.2445, 0.6716], ["B", 0.0389, 0.7747, 0.7853], ["O", 0.9224, 0.7008, 0.6422], ["O", 0.2249, 0.5443, 0.4665], ["B", 0.4614, 0.0096, 0.6259], ["O", 0.9326, 0.87, 0.6841], ["B", 0.4231, 0.3454, 0.7981], ["O", 0.3566, 0.1771, 0.5596], ["B", 0.9117, 0.0278, 0.4692], ["B", 0.9651, 0.9968, 0.7592], ["O", 0.2608, 0.0951, 0.735], ["O", 0.5395, 0.7115, 0.6077], ["O", 0.0107, 0.1666, 0.5852], ["O", 0.5524, 0.3576, 0.6599], ["O", 0.7103, 0.5144, 0.7823], ["O", 0.2913, 0.8186, 0.5377], ["B", 0.6903, 0.7841, 0.7499], ["O", 0.4156, 0.9343, 0.6522], ["O", 0.9594, 0.5301, 0.9487], ["O", 0.3275, 0.1551, 0.8787], ["O", 0.6217, 0.6843, 0.7518], ["O", 0.357, 0.6159, 0.547], ["O", 0.8452, 0.846, 0.8532], ["O", 0.6249, 0.2931, 0.7193], ["O", 0.3318, 0.7473, 0.8659], ["O", 0.1495, 0.7043, 0.5036], ["B", 0.6224, 0.1222, 0.8365], ["B", 0.7637, 0.4376, 0.8726], ["O", 0.3993, 0.3602, 0.409], ["B", 0.2517, 0.9747, 0.73], ["O", 0.7101, 0.6979, 0.6504], ["B", 0.3218, 0.8353, 0.8385], ["B", 0.9819, 0.7168, 0.9005], ["B", 0.4663, 0.1925, 0.5433], ["B", 0.407, 0.1812, 0.8498], ["O", 0.1464, 0.4578, 0.9279], ["O", 0.8714, 0.3553, 0.415], ["O", 0.1852, 0.3455, 0.4434], ["O", 0.4945, 0.6675, 0.965], ["B", 0.8187, 0.9915, 0.5752], ["O", 0.3048, 0.5644, 0.8972], ["B", 0.1848, 0.1879, 0.7357], ["O", 0.0523, 0.1433, 0.9727], ["B", 0.1526, 0.4627, 0.4493], ["O", 0.075, 0.188, 0.7179], ["O", 0.0329, 0.3801, 0.7435], ["B", 0.9231, 0.9095, 0.8802], ["O", 0.9995, 0.7573, 0.7531], ["B", 0.796, 0.0485, 0.9233], ["O", 0.8897, 0.2861, 0.7059], ["O", 0.88, 0.6162, 0.5499], ["B", 0.152, 0.1314, 0.9506], ["O", 0.081, 0.6546, 0.9133], ["B", 0.4276, 0.3876, 0.5136], ["O", 0.0451, 0.5095, 0.4375], ["B", 0.9234, 0.1479, 0.6114], ["O", 0.4092, 0.8475, 0.812], ["B", 0.1995, 0.8239, 0.6807], ["B", 0.0966, 0.4415, 0.5756], ["O", 0.5264, 0.4832, 0.9358], ["O", 0.232, 0.0417, 0.9597], ["O", 0.7964, 0.0433, 0.4571], ["O", 0.5948, 0.0041, 0.4407], ["O", 0.2089, 0.1491, 0.6061], ["O", 0.6762, 0.8749, 0.7748], ["O", 0.6964, 0.2012, 0.8544], ["B", 0.9849, 0.7803, 0.6637], ["O", 0.221, 0.2891, 0.7551], ["O", 0.3786, 0.2709, 0.8254], ["O", 0.4811, 0.2783, 0.516], ["O", 0.3101, 0.7717, 0.6762], ["O", 0.5063, 0.1138, 0.8479], ["B", 0.326, 0.1502, 0.5961], ["O", 0.5717, 0.5324, 0.432], ["O", 0.6244, 0.1311, 0.9935], ["O", 0.5626, 0.4866, 0.7376], ["B", 0.4047, 0.9145, 0.7791], ["O", 0.934, 0.0117, 0.5066], ["O", 0.829, 0.0763, 0.6033], ["B", 0.8454, 0.7277, 0.85], ["O", 0.7903, 0.7338, 0.5027], ["B", 0.2505, 0.4595, 0.9067], ["B", 0.0001, 0.284, 0.7219], ["B", 0.2671, 0.5024, 0.8046], ["B", 0.5422, 0.3652, 0.6229], ["O", 0.7727, 0.793, 0.7212], ["O", 0.521, 0.7586, 0.6716], ["O", 0.5547, 0.9773, 0.6029], ["B", 0.1917, 0.6629, 0.4701], ["O", 0.9159, 0.9218, 0.5658], ["O", 0.0339, 0.9514, 0.8625], ["O", 0.1546, 0.631, 0.9916], ["O", 0.4963, 0.7692, 0.5454], ["B", 0.1107, 0.8937, 0.841], ["O", 0.3717, 0.8729, 0.9862], ["B", 0.6409, 0.3018, 0.6815], ["O", 0.8759, 0.3397, 0.9828], ["B", 0.6898, 0.0816, 0.4435], ["B", 0.893, 0.547, 0.582], ["O", 0.3113, 0.9013, 0.7546], ["O", 0.3529, 0.5005, 0.972], ["B", 0.6122, 0.9704, 0.7854], ["O", 0.1675, 0.4739, 0.7841], ["B", 0.1764, 0.8045, 0.5244], ["O", 0.6667, 0.0516, 0.8087], ["B", 0.2664, 0.238, 0.8985], ["O", 0.0057, 0.03, 0.4436], ["O", 0.4988, 0.9864, 0.771], ["O", 0.2304, 0.9149, 0.8399], ["O", 0.3252, 0.4138, 0.5331], ["O", 0.861, 0.0111, 0.8946], ["O", 0.1453, 0.3329, 0.5832], ["O", 0.5256, 0.3739, 0.5887], ["O", 0.6952, 0.7383, 0.4418], ["O", 0.5143, 0.3107, 0.7749], ["O", 0.7793, 0.9867, 0.958], ["B", 0.7083, 0.6922, 0.4775], ["O", 0.7105, 0.9761, 0.5591], ["O", 0.8123, 0.5561, 0.6115], ["B", 0.2983, 0.632, 0.8647], ["O", 0.4744, 0.4679, 0.4887], ["O", 0.1063, 0.7692, 0.6627], ["O", 0.8938, 0.8484, 0.4085], ["O", 0.9622, 0.8284, 0.9118], ["O", 0.6977, 0.7151, 0.5641], ["O", 0.9803, 0.4631, 0.5841], ["O", 0.0509, 0.016, 0.78], ["O", 0.8061, 0.4641, 0.838], ["O", 0.3966, 0.8681, 0.4181], ["O", 0.7983, 0.3383, 0.8927], ["O", 0.8722, 0.9751, 0.7383], ["O", 0.6765, 0.507, 0.8894], ["O", 0.9324, 0.2039, 0.6459], ["B", 0.9829, 0.9382, 0.5337], ["B", 0.5936, 0.7208, 0.6428], ["B", 0.5794, 0.7304, 0.5713], ["O", 0.1746, 0.2087, 0.9224], ["B", 0.787, 0.6885, 0.5395], ["B", 0.6437, 0.4993, 0.9265], ["O", 0.7247, 0.5053, 0.9559], ["O", 0.0769, 0.7889, 0.8198], ["O", 0.912, 0.6571, 0.8746], ["O", 0.7339, 0.2544, 0.662], ["B", 0.2834, 0.5191, 0.547], ["O", 0.6751, 0.1965, 0.4304], ["B", 0.5661, 0.3663, 0.7445], ["O", 0.3771, 0.4575, 0.7961], ["O", 0.636, 0.6019, 0.4909], ["O", 0.4099, 0.1198, 0.6229], ["B", 0.6324, 0.5659, 0.757]]}, "definitions": "The barrier for holes is the channel's valence edge less the insulator's, and that for electrons is the insulator's conduction edge less the channel's. By our own rule, the glass's valence edge passes over one filled level for every 20 anions, which in oxides usually puts it 0.2 to 0.7 eV under the highest, and with nitrogen can put it further. Its conduction edge passes over up to as many empty levels that are spread over fewer than ten atoms.", "run_times": ["r²SCAN and HSE06 on the channel's crystal in our DFT code (8 atoms): 227 s on 16 vCPUs (AMD EPYC).", "melt, quench and vibrations of the glass with PET-MAD, 6 runs (130 atoms): 1,594 to 1,760 s each on 4 vCPUs (Intel Xeon).", "r²SCAN relaxation of the glass in our DFT code, 6 runs (130 atoms): 505 to 1,236 s each on 16 vCPUs (AMD EPYC, Intel Xeon).", "levels of the glass in our DFT code, once with HSE06 and twice with dielectric-dependent PBE0, 6 runs (130 atoms): 222 to 370 s each on 16 vCPUs (AMD EPYC, Intel Xeon).", "melt and quench of the insulator on the channel with PET-MAD, 10 runs (259 atoms): 633 to 2,211 s each on 16 vCPUs (AMD EPYC, Intel Xeon).", "r²SCAN relaxation of the stack in our DFT code, 10 runs (259 atoms): 213 to 489 s each on 16 vCPUs (AMD EPYC, Intel Xeon)."]}